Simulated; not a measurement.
{"formula": "NH4Fe(HPO3)2", "space_group": "P6_3mc", "property": "band gap", "method": {"name": "HSE06, without phonons or spin–orbit coupling", "program": "dft", "known_error": "In our tests on 44 magnetic insulators of 3d metals, HSE06 missed the measured gap, mostly an edge of absorption, by 0.7 eV on average, and was usually too wide."}, "notes": ["Whether the gap is direct is judged in the zone of the magnetic cell, which is twice as large as the crystal's primitive cell and folds its bands.", "Excitations within a partly filled d shell can absorb light far below this gap.", "The remaining notes are on the crystal's structure and ground state.", "r²SCAN+U+rVV10 can choose the wrong magnetic order, or give one to a crystal that really has none."], "values": {"band_gap_eV": 3.75, "gap_type": "direct", "least_direct_gap_eV": 3.75, "sizes_of_the_largest_moments_within_atomic_spheres_μB": {"Fe": 4.12}}, "structure": {"cell": {"a": 5.338, "c": 12.665}, "sites": [["N", "2b", "1/3", "2/3", 0], ["H", "2a", 0, 0, 0.2393], ["H", "2b", "1/3", "2/3", 0.0807], ["H", "2b", "1/3", "2/3", 0.5599], ["H", "6c", 0.2295, 0.7705, 0.972], ["Fe", "2b", "1/3", "2/3", 0.2965], ["P", "2a", 0, 0, 0.3491], ["P", "2b", "1/3", "2/3", 0.6705], ["O", "6c", 0.1566, 0.8434, 0.3893], ["O", "6c", 0.4921, 0.5079, 0.703]], "relaxed_in": "r²SCAN+U+rVV10 (U = 2.5 eV on Fe)", "starting_structure": "a calculated one from the Materials Cloud three-dimensional crystals database, as copied in the data set Massive Atomic Diversity"}, "ground_state": {"method": "r²SCAN+U+rVV10", "program": "dft", "energy_above_hull_meV_per_atom": 37, "band_gap_eV": 2.6, "magnetic_order": "antiferromagnetic"}, "run_times": {"this_property": ["HSE06 single point with band energies (64 atoms, 18 k-points, bands at 6 k-points, spin-polarised): 1.8 min on 32 vCPUs (AMD EPYC)."]}}